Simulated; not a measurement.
{"material": "6 layers of H-MoTe₂, stacked as AbA BcB AbA BcB AbA BcB", "series": ["6 layers of H-MoTe₂: the stacking changes", "H-MoTe₂ in alternating (ABA) stacking: the number of layers changes"], "method": "Plane-wave PAW DFT in VASP, with static nuclei and a dipole correction, for a free-standing stack. It's relaxed in r²SCAN+rVV10 at 380 eV and 12×12 k-points, and again in each of rev-vdW-DF2, optB86b-vdW and LDA, on that method's own lattice. The lattice is the lone layer's. HSE06-D3(BJ) gives single points on the r²SCAN+rVV10 structures, at 350 eV and 6×6 k-points. Levels are generalised Kohn–Sham ones, on the mesh and the lines of symmetry, or for HSE06 on its mesh and at the main method's edges and valleys. Spin–orbit coupling is left out unless it's named, and starts with spin were tried in r²SCAN+rVV10. Each layer's type of structure is assumed, and it may never have been made in that form. The stacking is chosen, and keeps its threefold symmetry. It needn't be the lowest. The FFT grids are set by hand, so that compared runs share them, and VASP warns wherever one is under its accurate size.", "definitions": "A stacking's letters are its planes' sites from the bottom, with capitals for the anions and a space between layers. Two layers are parallel if the sites run the same way from the first plane of each to its second. The binding energy is against the layers alone on the same lattice, per area of one interface, and a spacing is between the facing planes of atoms. The potential's step is the electrostatic potential in the vacuum above less that below, and so is positive where the dipole points up. An electron's vacuum level is that much higher below than above. The polarisation is the dipole per area, which is ε₀ times the step. The moved electrons are those that cross the middle of a gap as the layers are put together.", "known_errors": ["Against measurements, r²SCAN+rVV10's mean absolute error, as a share of their mean, is 16% for the steps of BN's and four dichalcogenides' parallel stacks of 2 to 6 layers (chiefly Wang et al., arXiv:2108.07659, and Cao et al., arXiv:2407.20303; 14 values, mostly too low; 18% in changes between like cases, with 13 of 16 the right way; mark met); 0.3% for hexagonal layers' lattice constants, against their bulk crystals' (11 values, mostly too high; 2.2% in changes between like cases, with 53 of 53 the right way; mark met); 1.6% for the distances between layers' middles, against their bulk crystals' (13 values, mostly too high; 3.4% in changes between like cases, with 67 of 67 the right way; mark met). The marks are our own, and were set beforehand.", "r²SCAN+rVV10's steps are 10% off measured ones in bilayers and 20% in thicker stacks, for BN and dichalcogenides. It puts MoS₂'s above those of WS₂, MoSe₂ and WSe₂, where the one study of all four puts it lowest.", "The LDA has no long-range dispersion. Its binding energies in an early sample of bilayers differ from r²SCAN+rVV10's by 34% (144 cases, mostly below, and 50% at worst).", "Band edges and gaps weren't checked against measurements. These methods' gaps, HSE06's included, are usually under a free layer's quasiparticle gap."], "layers": [{"layer": "H-MoTe₂", "structure": "trigonal prismatic (H)", "r²SCAN+rVV10": {"own_lattice_constant_A": 3.536, "strain_percent": 0.0, "size_of_its_own_step_V": 0.0}}], "each_layer_against_the_one_below": ["parallel", "parallel", "parallel", "parallel", "parallel"], "lattice_constant_A": {"r²SCAN+rVV10": 3.536, "LDA": 3.465}, "spacings_from_the_bottom_A": {"r²SCAN+rVV10": [3.567, 3.56, 3.558, 3.559, 3.569], "LDA": [3.329, 3.345, 3.347, 3.345, 3.335]}, "potential's_step_mV": {"r²SCAN+rVV10": -51.5, "LDA": -70.5, "HSE06-D3(BJ)": -51.4}, "methods_agree_on_its_sign": "yes", "polarisation_pC_per_m": {"r²SCAN+rVV10": -0.456, "LDA": -0.624, "HSE06-D3(BJ)": -0.455}, "rise_of_the_mean_potential_at_the_atoms_from_each_layer_to_the_next_mV": {"r²SCAN+rVV10": [-41.8, 48.3, -48.3, 47.9, -55.1], "LDA": [-48.9, 58.2, -58.6, 59.0, -75.4], "HSE06": [-40.9, 49.2, -49.2, 48.8, -57.4]}, "electrons_moved_up_across_each_gap_1e12_per_cm2": {"r²SCAN+rVV10": [1.44, -1.59, 1.6, -1.6, 1.64]}, "gap_eV": {"r²SCAN+rVV10": 0.984, "LDA": 0.763, "HSE06": 1.316}, "valence_and_conduction_edges_against_the_vacuum_above_eV": {"r²SCAN+rVV10": [-5.005, -4.021], "LDA": [-5.031, -4.268], "HSE06": [-5.155, -3.839]}, "their_places": {"r²SCAN+rVV10": ["Γ, with 3%, 18%, 29%, 32%, 15% and 2% on the layers from the bottom", "0.60 of the way from Γ to K, with 6%, 15%, 30%, 24%, 20% and 5% on the layers from the bottom"], "HSE06": ["Γ, with 3%, 18%, 29%, 32%, 15% and 3% on the layers from the bottom", "0.60 of the way from Γ to K, with 6%, 15%, 30%, 24%, 20% and 5% on the layers from the bottom"]}, "r²SCAN+rVV10_structure": {"cell_A": [[3.0624, -1.7681, 0.0], [3.0624, 1.7681, 0.0], [0.0, 0.0, 52.0]], "fractional_positions": {"Te": "0.0000 0.0000 0.1212; 0.0000 0.0000 0.1904; 0.3333 0.3333 0.2590; 0.3333 0.3333 0.3282; 0.0000 0.0000 0.3966; 0.0000 0.0000 0.4658; 0.3333 0.3333 0.5342; 0.3333 0.3333 0.6034; 0.0000 0.0000 0.6718; 0.0000 0.0000 0.7410; 0.3333 0.3333 0.8096; 0.3333 0.3333 0.8788", "Mo": "0.3333 0.3333 0.1558; 0.6667 0.6667 0.2936; 0.3333 0.3333 0.4312; 0.6667 0.6667 0.5688; 0.3333 0.3333 0.7064; 0.6667 0.6667 0.8442"}}, "run_times": ["r²SCAN+rVV10 relaxation in VASP, 3 runs (3 atoms): 48 to 755 s each on 8 vCPUs (AMD EPYC, Intel Xeon).", "r²SCAN+rVV10 relaxation in VASP (18 atoms): 768 s on 32 vCPUs (AMD EPYC).", "r²SCAN+rVV10 single point and bands in VASP (18 atoms): 390 s on 32 vCPUs (AMD EPYC).", "rev-vdW-DF2 relaxation in VASP, 2 runs (3 atoms): 58 to 74 s each on 8 vCPUs (AMD EPYC).", "rev-vdW-DF2 relaxation in VASP (18 atoms): 1,128 s on 16 vCPUs (AMD EPYC).", "rev-vdW-DF2 single point and bands in VASP (18 atoms): 237 s on 32 vCPUs (AMD EPYC).", "rev-vdW-DF2 single point and bands with spin–orbit coupling in VASP (18 atoms): 3,055 s on 32 vCPUs (Intel Xeon).", "optB86b-vdW relaxation in VASP, 2 runs (3 atoms): 64 to 81 s each on 8 vCPUs (AMD EPYC).", "optB86b-vdW relaxation in VASP (18 atoms): 569 s on 16 vCPUs (AMD EPYC).", "optB86b-vdW single point and bands in VASP (18 atoms): 290 s on 32 vCPUs (AMD EPYC).", "LDA relaxation in VASP, 2 runs (3 atoms): 30 to 40 s each on 8 vCPUs (AMD EPYC).", "LDA relaxation in VASP (18 atoms): 1,403 s on 16 vCPUs (AMD EPYC).", "LDA single point and bands in VASP (18 atoms): 224 s on 32 vCPUs (AMD EPYC).", "r²SCAN+rVV10 single points with spin in VASP (18 atoms): 1,125 s on 32 vCPUs (AMD EPYC).", "r²SCAN+rVV10 single points of the layers, together and alone, in VASP (18 atoms): 425 s on 32 vCPUs (AMD EPYC).", "HSE06-D3(BJ) single point in VASP (18 atoms): 3,483 s on 32 vCPUs (AMD EPYC)."]}